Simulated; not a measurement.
{"formula": "AgPdCl3", "space_group": "C2/m", "property": "effective masses", "method": {"name": "r²SCAN+rVV10 without spin–orbit coupling or phonons, as the bare bands' conductivity masses, averaged over each edge's carriers at 300 K", "program": "The DFT code and BoltzTraP2 26.3.1"}, "notes": ["A carrier's mass is the harmonic mean over directions.", "The distance to the next band is the least at one k-point, among the states within 0.1 eV of the edge.", "Coordinates of k are in the reciprocal axes of the conventional cell.", "The remaining notes are on the crystal's structure and ground state.", "r²SCAN+rVV10 puts Cu's and Ag's filled d levels too high, so such a compound's gap is typically 1 to 2 eV too narrow, and can close."], "caution": "Some of these results are doubtful; see the notes after them.", "structure": {"cell": {"a": 11.234, "b": 10.242, "c": 3.858, "beta": 96.42}, "sites": [["Ag", "4i", 0.1145, 0, 0.7202], ["Pd", "4g", 0, 0.3336, 0], ["Cl", "4i", 0.373, 0, 0.7701], ["Cl", "8j", 0.133, 0.1769, 0.2263]], "relaxed_in": "r²SCAN+rVV10", "starting_structure": "a calculated one from the Alexandria database"}, "values": {"electron_mass_mₑ": 1.2, "electron_masses_by_direction_mₑ": {"at 15° from [101]": 0.61, "along b": 1.2, "at 28° from c": 27}, "electron_density_of_states_mass_mₑ": 2.6, "effective_density_of_conduction_states_at_300_K_per_cm3": 1.1e+20, "conduction_bottom_at": "Γ", "distance_to_the_next_conduction_band_eV": 0.46, "hole_mass_mₑ": 2.3, "hole_masses_by_direction_mₑ": {"along c": 1.0, "along b": 3.3, "normal to the bc plane": 36}, "hole_density_of_states_mass_mₑ": 5.2, "effective_density_of_valence_states_at_300_K_per_cm3": 3e+20, "valence_top_at": "near k = (0.04, 0.41, 0)", "distance_to_the_next_valence_band_eV": 0.02}, "ground_state": {"method": "r²SCAN+rVV10", "program": "dft", "energy_above_hull_meV_per_atom": 34, "magnetic_order": "none"}, "notes_on_the_results": {"notes": ["The gap of these bands, 0.80 eV, is well under HSE06's with spin–orbit coupling, 1.98, so their edges may be other states than the real ones, or have other shapes.", "The remaining notes are on the crystal's structure and ground state.", "The crystal's relaxation began in space group P-1 with 10 atoms in the primitive cell, and ended within 0.03 Å of the higher symmetry of space group C2/m.", "The crystal's strongest bonds, judged by their lengths, formed chains before its relaxation, and now form a three-dimensional network."], "on_the_method": {"known_error": "These bands' gap is far from HSE06's, which our tests don't cover, and a light band's mass can then be off by a factor of two or more."}}, "run_times": {"this_property": ["r²SCAN+rVV10 single point with band energies, 6 runs (10 atoms, 96 k-points): from 8 s (bands at 1 k-point) to 22 s (bands at 320 k-points) on 16 vCPUs, summing to 81 s.", "BoltzTraP2, band interpolation and Boltzmann transport (10 atoms, 5 bands, 662 irreducible k-points): 10 s on 4 vCPUs (Intel Xeon).", "Together these used 22 vCPU-minutes."]}}